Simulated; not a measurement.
{"formula": "NaReCl6", "space_group": "C2/m", "property": "lattice thermal conductivity", "of": {"temperature_K": 300}, "method": {"name": "harmonic phonons by finite displacements in r²SCAN+rVV10", "program": "Our DFT code for the forces and phonopy 4.13 for the interpolation, with our own scripts for the force constants and sums", "known_error": "In our tests of r²SCAN, 11 of 136 crystals with a measured structure had an imaginary mode, and in 7 crystals whose lowest mode was at 20i to 73i cm⁻¹, VASP's lay within 9 cm⁻¹ of it."}, "notes": ["Its magnetic state has less symmetry than its space group, as has any distortion that comes with it, which can split modes, and where it makes two kinds of one named point, the softer is listed.", "Wavevectors q are in the reciprocal axes of the conventional cell. After ≡ comes the shortest equivalent one.", "The values leave out spin–orbit coupling.", "The remaining notes are on the crystal's structure and ground state.", "Without a U, the gap in r²SCAN+rVV10 of a compound with moments on an open d shell can be several times too narrow.", "The magnetic orders were compared without spin–orbit coupling, which is strong on Re, and can change which is lowest.", "r²SCAN+rVV10 can choose the wrong magnetic order, or give one to a crystal that really has none."], "caution": "Some of these results are doubtful; see the notes after them.", "structure": {"cell": {"a": 6.546, "b": 10.33, "c": 6.16, "beta": 106.88}, "sites": [["Na", "2a", 0, 0, 0], ["Re", "2d", 0, 0.5, 0.5], ["Cl", "4i", 0.2645, 0, 0.7122], ["Cl", "8j", 0.1989, 0.3391, 0.7326]], "relaxed_in": "r²SCAN+rVV10", "starting_structure": "a calculated one from the Alexandria database"}, "values": {"conductivity_W_per_m_K": null}, "ground_state": {"method": "r²SCAN+rVV10", "program": "our DFT code", "energy_above_hull_meV_per_atom": 34, "magnetic_order": "antiferromagnetic", "kind_of_order_is_decided_in_this_method": false}, "notes_on_the_results": {"notes": ["No conductivity was calculated, since the Boltzmann equation needs every phonon to be real.", "With so small a gap the electrons are smeared by 0.15 eV, as a metal's are, which can put some of them across it.", "There are imaginary modes at 3 of the 8 wavevectors that were calculated. The lowest calculated mode is 35i cm⁻¹ at q = (1, 0, 1/2) ≡ (0, 1, 1/2). It has 72% of its kinetic energy on Cl and 28% on Na. Na moves furthest. So the crystal would distort at 0 K, unless zero-point motion prevents it. Heat can make such a structure stable, which harmonic phonons can't show.", "The remaining notes are on the crystal's structure and ground state.", "The magnetic order is undecided, since the lowest states are too close to rank with confidence.", "In its magnetic order, a distortion strains the crystal by up to 1.1% and shifts atoms by up to 0.03 Å, which is averaged out in the structure that is given."]}, "run_times": {"this_property": ["Our DFT code, r²SCAN+rVV10 single point, 161 runs (spin-polarised): from 47 s (16 atoms, 256 k-points) to 17 min (16 atoms, 600 k-points) on 16 vCPUs, summing to 8.9 h.", "phonopy, phonon spectrum and thermal properties from given force constants (8 atoms): 2 s on 4 vCPUs (Intel Xeon).", "phonopy, phonon density of states from given force constants (8 atoms): 1 s on 4 vCPUs (Intel Xeon).", "Together these used 143 vCPU-hours."]}}